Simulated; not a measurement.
{"formula": "Ta6S", "space_group": "C2/c", "property": "electric field gradients and quadrupole couplings", "method": {"name": "r²SCAN", "program": "dft", "known_error": "In our tests on 74 crystals, 83 quadrupole couplings of various elements lay typically 10% from the measured ones, and within 25% four times in five, though small ones can be far off."}, "notes": ["The gradients are for atoms at rest. Vzz is the tensor's principal value of largest size. A coupling is the size of eQVzz/h, for the isotope's tabulated quadrupole moment Q (Stone, IAEA, INDC(NDS)-0833, 2021). A site's number counts its element's sites in the structure's order.", "Spin–orbit coupling is left out, which can move the gradients at and beside Ta. In our tests it moved some heavy elements' by next to nothing, and Bi's in Bi₂Se₃ by over half."], "values": {"sites": {"Ta1": {"Vzz_1e21_V_per_m2": -16.8, "asymmetry": 0.7, "isotope": "181Ta", "quadrupole_coupling_size_MHz": 1287, "highest_NQR_line_MHz": 261}, "Ta2": {"Vzz_1e21_V_per_m2": 8.94, "asymmetry": 0.58, "isotope": "181Ta", "quadrupole_coupling_size_MHz": 685, "highest_NQR_line_MHz": 142}, "Ta3": {"Vzz_1e21_V_per_m2": -10.5, "asymmetry": 0.3, "isotope": "181Ta", "quadrupole_coupling_size_MHz": 808, "highest_NQR_line_MHz": 172}, "Ta4": {"Vzz_1e21_V_per_m2": -15.7, "asymmetry": 0.74, "isotope": "181Ta", "quadrupole_coupling_size_MHz": 1206, "highest_NQR_line_MHz": 243}, "Ta5": {"Vzz_1e21_V_per_m2": 9.65, "asymmetry": 0.68, "isotope": "181Ta", "quadrupole_coupling_size_MHz": 740, "highest_NQR_line_MHz": 151}, "Ta6": {"Vzz_1e21_V_per_m2": 11.9, "asymmetry": 0.39, "isotope": "181Ta", "quadrupole_coupling_size_MHz": 912, "highest_NQR_line_MHz": 192}, "S": {"Vzz_1e21_V_per_m2": 1.32, "asymmetry": 0.68, "Vzz_axis": "at 88° to its shortest bond (to Ta)", "isotope": "33S", "quadrupole_coupling_size_MHz": 2.22, "highest_NQR_line_MHz": 1.19}}}, "structure": {"cell": {"a": 14.2, "b": 5.275, "c": 14.835, "beta": 118.08}, "sites": [["Ta", "8f", 0.0363, 0.1476, 0.1742], ["Ta", "8f", 0.0631, 0.3369, 0.5943], ["Ta", "8f", 0.106, 0.319, 0.8174], ["Ta", "8f", 0.1609, 0.1595, 0.0459], ["Ta", "8f", 0.2111, 0.1478, 0.3969], ["Ta", "8f", 0.2477, 0.4076, 0.2518], ["S", "8f", 0.1089, 0.4138, 0.4565]], "relaxed_in": "r²SCAN", "starting_structure": "a measured one from the Crystallography Open Database"}, "ground_state": {"method": "r²SCAN", "program": "dft", "energy_above_hull_meV_per_atom": 0, "magnetic_order": "none"}, "notes_on_the_results": {"notes": ["By Löwdin's projections, S's p orbital along the axis of Vzz holds 1.45 electrons, and the two across it 1.46 each on average. These counts move charge from anions to cations, so they compare only between sites with like neighbours, and to about 0.03 electron. In our tests an imbalance of under 0.2 electron followed the gradient poorly.", "At Ta1, Ta2, Ta3, Ta4, Ta5 and Ta6, a coarser mesh of k-points may change the gradient by up to a quarter, or by 0.04 × 10²¹ V/m² where it is small."]}, "run_times": {"this_property": ["r²SCAN single point with electric field gradients, 2 runs (28 atoms): 19 s (135 k-points) and 32 s (240 k-points) on 16 vCPUs (AMD EPYC).", "r²SCAN single point (28 atoms, 240 k-points): 43 s on 16 vCPUs (AMD EPYC).", "Together these used 25 vCPU-minutes."]}}